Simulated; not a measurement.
{"formula": "Nb4SiB", "space_group": "P4/mcc", "property": "plasma frequency and Fermi velocity", "method": {"name": "r²SCAN", "program": "The DFT code and BoltzTraP2 26.3.1", "known_error": "In our tests on 28 metals, its plasma frequencies missed the measured ones by 13% in the median and were mostly too high, most of all in the magnets Fe and FeSn, at 1.7 and 2.6 times the measured."}, "notes": ["BoltzTraP2 interpolated the bands from 729 irreducible k-points. The sums over the Fermi surface are at 300 K, without spin–orbit coupling. The plasma frequency is Drude's, unscreened. All electrons are taken to have one mean free path λ, which isn't calculated. Correlations that make electrons heavier are left out."], "values": {"plasma_frequency_eV": 3.58, "rms_fermi_velocity_1e5_m_per_s": 4.06, "resistivity_times_mean_free_path_1e-16_ohm_m2": 16.4, "lowest_plasma_frequency_eV": 3.16, "highest_plasma_frequency_eV": 4.29, "resistivity_times_mean_free_path_along_best_axis_1e-16_ohm_m2": 11.5, "resistivity_times_mean_free_path_along_worst_axis_1e-16_ohm_m2": 20.7}, "structure": {"cell": {"a": 5.987, "c": 5.019}, "sites": [["Nb", "8m", 0.1811, 0.3516, 0], ["Si", "2a", 0, 0, 0.25], ["B", "2c", 0.5, 0.5, 0.25]], "relaxed_in": "r²SCAN", "starting_structure": "a calculated one from the Alexandria database"}, "ground_state": {"method": "r²SCAN", "program": "dft", "energy_above_hull_meV_per_atom": 42, "magnetic_order": "none"}, "notes_on_the_results": {"notes": ["The plasma frequency is 3.16 eV in the ab plane and 4.29 along c, with a root mean square of 3.58. On their own k-mesh, these sums have 0.44 states per eV and atom at the Fermi level.", "The resistivity times λ is 20.7 × 10⁻¹⁶ Ω m² in the ab plane and 11.5 along c, with a harmonic mean of 16.4."]}, "run_times": {"this_property": ["r²SCAN single point with band energies (12 atoms, 250 k-points, bands at 54 k-points): 9 s on 4 vCPUs (AMD EPYC).", "r²SCAN single point with band energies, 6 runs (12 atoms, 250 k-points): from 8 s (bands at 120 k-points) to 18 s (bands at 729 k-points) on 16 vCPUs (AMD EPYC), summing to 79 s.", "BoltzTraP2, band interpolation and Boltzmann transport, 4 runs (12 atoms, 7 bands): from 3 s (54 irreducible k-points) to 6 s (729 irreducible k-points) on 4 vCPUs (Intel Xeon), summing to 15 s.", "Together these used 23 vCPU-minutes."]}}